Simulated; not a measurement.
{"step": "SiHF2* → SiHF* + F*", "face": "δ-Ni₂Si(100)", "about": "Part of a network of reactions for the thermal atomic layer deposition of Ni2Si on itself. The slab was cut from the crystal at rev-vdW-DF2's lattice (a = 5.016, b = 3.715, c = 7.040 Å), and is 6.9 Å thick, with its lowest 44% of atoms held and Ni outermost. In rev-vdW-DF2 it had the lowest surface energy, by only 1 to 3%, of 57 endings of 9 low-index faces that aren't polar, each in its smallest cell, at chemical potentials midway between those of the film's equilibria with its two neighbouring solids. In rev-vdW-DF2's tests of this slab with Cl, CO and an adatom, a finer k-mesh than the energies' moved an energy of adsorption by up to 0.007 eV (0.5%), a wider cell (where the site was the same) by 0.009 eV (0.7%), and more held layers by 0.07 eV (5.0%), where the percentages are of those energies' mean size. The film is taken to be this form of the crystal, though it may grow in another, or be amorphous.", "method": "Plane-wave PAW DFT in our DFT code. rev-vdW-DF2 made the structures and vibrations, from starts that learned potentials proposed, and r²SCAN+rVV10, optB88-vdW and RPBE are single points on those structures. optB88-vdW is close kin to rev-vdW-DF2, so their agreement shows little, and RPBE has no dispersion, so it binds large fragments too weakly. A star marks what is adsorbed. Each fragment is alone in its cell on a clean face, where a film that grows is crowded and rough. Energies are electronic, with no zero-point energy unless they say so. The slab is Ni48Si24, with its lowest 32 atoms held, in a cell of 1.05 nm² by 22.5 Å, with a dipole correction. Its k-mesh is 2×2 shifted for structures and 3×3 for energies, which are extrapolated from a Gaussian smearing of 0.2 eV. Each energy had a search for lower electronic states. rev-vdW-DF2's also tested for a magnet, and the other methods have spin only where it found one. Wavenumbers are with the slab held still, so by the reduced mass the stretch of a bond to one of its atoms is too low, by up to about half where that atom is much the lighter. Reactants and products are each at their lowest found, and apart, from runs that aren't among those timed here. Atoms count as bonded within 1.22 times the sum of their covalent radii plus 0.1 Å, and hollows of different stacking aren't told apart.", "search": "The learned potential PET-MAD began 18 scans and 40 guesses with the bonds half made, and refined the lowest, which it also tried at 24 other places. Another learned potential climbed from 32 copies of the lowest tops. DFT tried 2 of the lowest paths, and a lower one may exist. Moves between sites and conformers are taken to be faster than the step. One calculator jumped between all these structures, which is the likely cause of any warning on its trajectory's energy.", "known_errors": ["Against 15 barriers of small molecules on Ru, Rh, Ir and NiAl, derived from measurements (three are those of functionals that match molecular beams, one of them RPBE), the mean absolute error was 0.41 eV (46% of the mean size) in rev-vdW-DF2, 0.50 (55%) in r²SCAN+rVV10, 0.35 (39%) in optB88-vdW and 0.16 (18%) in RPBE. On average rev-vdW-DF2 put the 7 from the gas 0.56 eV (77%) too low, the 5 splittings on the surface 0.29 eV (31%) too low and the 3 recombinations 0.28 eV (22%) too high. In rev-vdW-DF2, 29 differences between them of over 0.2 eV (0.87 on average) were 58% off, and 86% had the right sign. So rev-vdW-DF2 missed our pass mark (0.2 eV and 25%, with differences under 50% off and 85% right in sign). RPBE met it. Trends between faces are barely tested. No measured case had a halogen, a precursor or a large ligand, or was on Mo or a silicide.", "A random 162 steps were searched again on PET-MAD alone, about three times as hard and from another seed. In rev-vdW-DF2 its top was over 0.1 eV lower (about 14% of a typical barrier) in 24, and that much higher in 11. Only 10 of the lower ones were converged saddles that lead to the products, and those were at most 0.5 eV lower.", "As a test of the program alone, VASP made r²SCAN+rVV10 single points on the same structures for 1099 steps of smaller fragments without spin. Its barriers differed from our DFT code's by a mean 0.004 eV (0.6% of their mean size), and by at most 0.03."], "outcome": "The top is a saddle that was converged on DFT's forces, with a negative curvature along its mode. DFT relaxations from its two sides gave the structures before and after it. Those could stop at 0.05 eV/Å, so either may be a shelf and no true minimum.", "top_above_the_reactants_eV": {"rev-vdW-DF2": 1.0, "r²SCAN+rVV10": 1.05, "optB88-vdW": 1.06, "RPBE": 1.18, "range": "0.18 eV, 17% of their mean size (0.06 eV without RPBE)"}, "reaction_energy_eV": {"rev-vdW-DF2": 0.7, "r²SCAN+rVV10": 0.72, "optB88-vdW": 0.75, "RPBE": 0.8, "range": "0.10 eV, 13% of their mean size (0.05 eV without RPBE)", "signs": "agree"}, "rates": {"about": "By transition-state theory, at kT/h over the highest in free energy of the top and the two sides, with no tunnelling, diffusion or count of equivalent paths. Where two fragments meet, a constant is per site, and is to be multiplied by both coverages. The adsorbate's atoms vibrate harmonically on a rigid slab, with imaginary modes and those under 50 cm⁻¹ raised to that, which understates the entropy of what is loosely bound.", "°C": [200, 300, 400], "forward": {"rev-vdW-DF2_zero_point_change_to_the_top_eV": -0.04, "rev-vdW-DF2_prefactor_over_the_top_at_300_°C_per_s": "2.7e+12", "log10_rate_constant_per_s": {"rev-vdW-DF2": [2.1, 3.9, 5.2], "r²SCAN+rVV10": [1.6, 3.5, 4.9], "optB88-vdW": [1.5, 3.5, 4.8], "RPBE": [0.2, 2.4, 3.9], "range": [1.9, 1.5, 1.3], "range_without_RPBE": [0.6, 0.4, 0.4]}}, "backward": {"rev-vdW-DF2_zero_point_change_to_the_top_eV": 0.0, "rev-vdW-DF2_prefactor_over_the_top_at_300_°C_per_s": "1.8e+12", "log10_rate_constant_per_s": {"rev-vdW-DF2": [9.0, 9.6, 10.0], "r²SCAN+rVV10": [8.7, 9.4, 9.8], "optB88-vdW": [9.0, 9.6, 10.0], "RPBE": [8.2, 8.9, 9.4], "range": [0.8, 0.7, 0.6], "range_without_RPBE": [0.3, 0.2, 0.2]}}}, "in_rev-vdW-DF2": {"apart": {"SiHF2*": "Si to 2 Ni; H to 1 Ni", "F*": "F to 1 Si", "SiHF*": "Si to 3 Ni and 1 Si; H to 1 Ni"}, "along_the_path": {"before": {"eV_against_the_top_on_the_structures_mesh": -0.92, "parting_F1–Si2_Å": 1.61, "bonded": "Si to 2 Ni and 1 Si; H to 1 Ni"}, "top": {"eV_against_the_top_on_the_structures_mesh": 0.0, "parting_F1–Si2_Å": 2.21, "bonded": "F to 1 Si; Si to 3 Ni and 1 Si; H to 1 Ni"}, "after": {"eV_against_the_top_on_the_structures_mesh": -0.27, "parting_F1–Si2_Å": 3.17, "bonded": "F to 1 Si; Si to 3 Ni and 1 Si; H to 1 Ni"}}, "at_the_top": {"bonds_to_the_slab_Å": {"F1–Si(s)": [1.76], "Si2–Ni(s)": [2.22, 2.23, 2.66], "Si2–Si(s)": [2.89], "H3–Ni(s)": [1.57]}, "own_bonds_Å": {"F1–Si2": 2.21, "Si2–H3": 1.72, "Si2–F4": 1.61}, "bader_charge_e": -0.42, "bader_charges_e": {"F1": -0.87, "Si2": 1.71, "H3": -0.43, "F4": -0.84}, "work_function_eV": {"clean": 4.95, "with_it": 5.33}, "d_band_centre_of_the_bonded_atoms_when_clean_eV": -1.52, "largest_move_of_a_slab_atom_Å": 0.31, "wavenumbers_cm-1": "169i 83 140 162 170 233 302 430 468 845 1041 1667", "structure_Å": "F1 0.00 0.00 1.14; Si2 0.44 2.16 1.25; H3 2.08 1.74 1.57; F4 0.04 2.05 2.80; Si(s) 0.52 -0.25 -0.52; Ni(s) 0.13 1.89 -1.38; Si(s) 1.70 3.61 -0.90; Ni(s) -0.49 3.76 0.03; Ni(s) 2.18 1.49 0.02"}}, "run_times": ["a search for a fragment's poses with the learned potential PET-MAD (76 atoms): 618 s on 16 vCPUs (Intel Xeon).", "a search for a step's saddles with the learned potential PET-MAD (76 atoms): 1,054 s on 16 vCPUs (AMD EPYC).", "rev-vdW-DF2 search for a saddle and its ends in our DFT code, with the learned potential PET-MAD choosing the steps (76 atoms): 433 s on 16 vCPUs (AMD EPYC).", "rev-vdW-DF2 relaxation of a slab in our DFT code (72 atoms): 23 s on 16 vCPUs (AMD EPYC).", "rev-vdW-DF2 single point on a slab in our DFT code, with a search for lower electronic states, 3 runs (72 to 76 atoms): 21 to 340 s each on 16 vCPUs (AMD EPYC, Intel Xeon).", "r²SCAN+rVV10 single point on a slab in our DFT code, with a search for lower electronic states, 2 runs (72 to 76 atoms): 89 to 112 s each on 16 vCPUs (AMD EPYC).", "optB88-vdW single point on a slab in our DFT code, with a search for lower electronic states, 2 runs (72 to 76 atoms): 32 to 51 s each on 16 vCPUs (AMD EPYC).", "RPBE single point on a slab in our DFT code, with a search for lower electronic states, 2 runs (72 to 76 atoms): 26 to 36 s each on 16 vCPUs (AMD EPYC).", "searches for saddles and their ends with a learned potential, and not DFT (76 atoms): 11 s on one shared H100.", "rev-vdW-DF2 force constants of an adsorbate by finite differences in our DFT code (76 atoms): 720 s on 16 vCPUs (Intel Xeon)."]}